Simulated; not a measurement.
{"subject": "Diffusion of Ru along the Σ17 (410)[001] symmetric tilt boundary of Cu (fcc)", "series": ["Solutes and the host's own atoms diffusing along the Σ17 (410)[001] symmetric tilt boundary of Cu (fcc), in which the moving element changes", "Diffusion of Ru along grain boundaries of Cu (fcc), in which the boundary changes", "Diffusion of Ru along the Σ17 (410)[001] symmetric tilt boundary of metals, in which the host changes"], "method": "Plane-wave PAW r²SCAN, at a cutoff of 450 eV, with no spin–orbit coupling, zero-point energy, tunnelling or entropy. The periodic cell has 162 sites and one defect, 9.1 Å from its images. Its size is fixed, as are the atoms at its second boundary, 12.0 Å away. The perfect crystal's cell has 108 sites, and meshes that are about as dense. A learned potential proposed the defect's forms and the hops between them, some of several atoms at once, within about 4.5 Å of the boundary. An optimiser of ours then relaxed on r²SCAN's forces the forms that might be lowest, and the forms and saddles of the lowest routes, aiming at 0.03 eV/Å, on 4 k-points and with a Gaussian smearing of 0.25 eV. It passed by those of the host's hops that the potential, corrected by the case's DFT results, put about 0.3 eV or more under their route's top. Hops in which atoms pass from site to site in a ring round the cell were left out. Each relaxed hop was traced from end to end, in steps that move no atom by more than about 1 Å, so a short one may have no points but its ends and its top. No frequencies were calculated. Each energy is a single point on 32 k-points, with a search for lower electronic states, extrapolated from a smearing of 0.15 eV. There the program solves a few k-points and interpolates to the rest, and the search's trials take a coarser mesh. The other methods are such single points on r²SCAN's deciding structures, on 32 k-points, scaled to their own volume of Cu: PBEsol (360 eV, lengths × 0.9964) and RPBE (360 eV, lengths × 1.0269). Lengths, charges and moments are r²SCAN's. A route is a chain of hops that carries Ru on without end, at least partly along the named direction, and its migration barrier is its highest point over that defect's lowest form. A guest and its vacancy or extra atom travel together, within about half the cell's width, so routes on which they part are left out. Each activation energy counts from the lowest state in its own cell, so where the boundary binds the mover it can have a higher one than the crystal and still carry more. An activation energy adds the cost of forming that defect from the lowest state of Ru in the same cell, with the host's atoms taken from or given to the perfect crystal.", "known_errors": "In random cases without a gap, a second search, twice as hard and on another potential, changed the easiest direction's value by 0.03 eV on average (2% of the mean value), and by over 0.1 eV in 4 of 32, and the other direction's by 0.02 eV on average (1% of the mean value), and by over 0.1 eV in 3 of 32. In tests, mostly of metals' grain boundaries, a new search in a cell of about twice the area changed the easiest direction's value by 0.15 eV on average (8% of the mean value), and by over 0.1 eV in 7 of 12, and the other direction's by 0.13 eV on average (6% of the mean value), and by over 0.1 eV in 3 of 11. One ordered boundary or interface at 0 K isn't a real one, which is more disordered and has many routes.", "lab_check": "This sort missed its lab check, of activation energies in metals. Differences between guests in one metal were off by 0.41 eV, or 148% of their measured size. Differences between metals' self-diffusion were off by 0.50 eV, or 54% of their measured size. Most guests' measurements are of the triple product, which includes segregation, and were compared with the route's top over the guest in the perfect crystal. The median of three of our higher-energy boundaries stood for a polycrystal. Each was taken in its easiest direction, though a real polycrystal needs the harder ones too.", "clean_boundary": {"method": "r²SCAN", "crystal": "fcc", "sigma": 17, "disorientation_deg": 28.07, "energy_J_m2": 0.984, "excess_volume_A": 0.25, "work_of_separation_J_m2": 2.79, "roomiest_hole_radius_A": 2.03, "roomiest_hole_radius_in_the_bulk_A": 1.79, "repeat_in_coincidence_cells": 1, "found_by": "A search of 1,750 trials on interatomic potentials, ranked by the learned PET-MAD, varied the grains' slide, the boundary's number of atoms and its repeat, at the crystal's composition. r²SCAN relaxed the lowest candidates, and this is the lowest of those that ended soundly, or the simplest that ties with it."}, "doubts": ["Some of these results are doubtful; see the notes after them."], "in_the_perfect_crystal": [{"defect": "Ru on a site", "searched": {"PET-MAD": {"starts": 5, "forms": 1}, "r²SCAN": {"forms": 1}}, "forms": [{"form": "A", "Ru": {"neighbours_A": {"Cu": [2.55, 2.55, 2.55, 2.55, 2.55, 2.56, 2.56, 2.56, 2.56, 2.56, 2.56, 2.56]}, "next_atom_beyond_those_A": 3.58, "Voronoi_volume_A3": 11.8, "from_the_nearest_Cu_site_A": 0.0, "Bader_charge_e": -0.25, "moment_muB": -0.0}, "over_the_lowest_form_eV": {"r²SCAN": 0.0}}], "lowest_form_over_the_lowest_state_of_Ru_here_eV": {"r²SCAN": 0.0, "PBEsol": 0.0, "RPBE": 0.0}}, {"defect": "Ru in place of Cu, with one Cu vacancy", "searched": {"PET-MAD": {"starts": 20, "forms": 6, "paths": 9}, "r²SCAN": {"forms": 6, "paths": 1}}, "forms": [{"form": "A", "Ru": {"neighbours_A": {"Cu": [2.54, 2.55, 2.55, 2.55, 2.55, 2.55, 2.56, 2.56, 2.56, 2.56, 2.56, 2.56]}, "next_atom_beyond_those_A": 3.56, "Voronoi_volume_A3": 11.8, "from_the_nearest_Cu_site_A": 0.02, "Bader_charge_e": -0.25, "moment_muB": -0.0}, "emptiest_Cu_site_before_it_was_emptied": {"neighbours_A": {"Cu": [2.53, 2.53, 2.53, 2.53, 2.53, 2.53, 2.53, 2.53, 2.53, 2.53, 2.53, 2.53]}, "next_atom_beyond_those_A": 3.58, "Voronoi_volume_A3": 11.4}, "nearest_atom_to_that_site_now_A": 2.48, "Ru_to_that_A": 4.36, "over_the_lowest_form_eV": {"r²SCAN": 0.0}}, {"form": "B", "Ru": {"neighbours_A": {"Cu": [2.55, 2.55, 2.55, 2.56, 2.56, 2.56, 2.56, 2.56, 2.56, 2.56, 2.56, 2.56]}, "next_atom_beyond_those_A": 3.57, "Voronoi_volume_A3": 11.8, "from_the_nearest_Cu_site_A": 0.01, "Bader_charge_e": -0.25, "moment_muB": 0.0}, "emptiest_Cu_site_before_it_was_emptied": {"neighbours_A": {"Cu": [2.53, 2.53, 2.53, 2.53, 2.53, 2.53, 2.53, 2.53, 2.53, 2.53, 2.53, 2.53]}, "next_atom_beyond_those_A": 3.58, "Voronoi_volume_A3": 11.4}, "nearest_atom_to_that_site_now_A": 2.49, "Ru_to_that_A": 5.65, "over_the_lowest_form_eV": {"r²SCAN": 0.05}}, {"form": "C", "Ru": {"neighbours_A": {"Cu": [2.55, 2.55, 2.55, 2.55, 2.56, 2.56, 2.56, 2.56, 2.56, 2.56, 2.56, 2.58]}, "next_atom_beyond_those_A": 3.57, "Voronoi_volume_A3": 11.8, "from_the_nearest_Cu_site_A": 0.01, "Bader_charge_e": -0.25, "moment_muB": -0.0}, "emptiest_Cu_site_before_it_was_emptied": {"neighbours_A": {"Cu": [2.53, 2.53, 2.53, 2.53, 2.53, 2.53, 2.53, 2.53, 2.53, 2.53, 2.53, 2.53]}, "next_atom_beyond_those_A": 3.58, "Voronoi_volume_A3": 11.4}, "nearest_atom_to_that_site_now_A": 2.46, "Ru_to_that_A": 5.04, "over_the_lowest_form_eV": {"r²SCAN": 0.1}}, {"form": "D", "Ru": {"neighbours_A": {"Cu": [2.52, 2.52, 2.52, 2.52, 2.55, 2.55, 2.57, 2.57, 2.58, 2.58, 2.58]}, "next_atom_beyond_those_A": 3.49, "Voronoi_volume_A3": 12.7, "from_the_nearest_Cu_site_A": 0.06, "Bader_charge_e": -0.23, "moment_muB": 0.0}, "emptiest_Cu_site_before_it_was_emptied": {"neighbours_A": {"Cu": [2.53, 2.53, 2.53, 2.53, 2.53, 2.53, 2.53, 2.53, 2.53, 2.53, 2.53, 2.53]}, "next_atom_beyond_those_A": 3.58, "Voronoi_volume_A3": 11.4}, "nearest_atom_to_that_site_now_A": 2.46, "Ru_to_that_A": 2.46, "over_the_lowest_form_eV": {"r²SCAN": 0.13}}], "lowest_form_over_the_lowest_state_of_Ru_here_eV": {"r²SCAN": 1.13, "PBEsol": 1.23, "RPBE": 0.98}, "main_hops": [{"hop": 1, "between_forms": ["D", "D"], "atoms_that_move_A": [["Ru", 2.4]], "Ru_at_the_top": {"neighbours_A": {"Cu": [2.41, 2.41, 2.41, 2.41, 2.73, 2.73, 2.73, 2.73]}, "next_atom_beyond_those_A": 3.28, "Voronoi_volume_A3": 14.8, "Bader_charge_e": -0.03, "moment_muB": 1.37}, "top_over_its_two_ends_eV": {"r²SCAN": [1.14, 1.14]}, "top_over_the_lowest_form_eV": {"r²SCAN": 1.26}}], "lowest_route_in_any_direction": {"hops_in_a_repeat": 5, "repeat_A": 2.53, "highest_hop": 1, "migration_barrier_eV": {"r²SCAN": 1.26, "PBEsol": 1.33, "RPBE": 1.22}}}, {"defect": "Ru as an interstitial, or on a site beside an interstitial Cu atom", "not_calculated": "The learned potential put this defect's forms, and any routes that it found, over 1 eV above another's."}], "at_the_boundary": [{"defect": "Ru on a site", "searched": {"PET-MAD": {"starts": 28, "forms": 12}, "r²SCAN": {"forms": 1}}, "forms": [{"form": "A", "Ru": {"height_A": 0.01, "neighbours_A": {"Cu": [2.63, 2.63, 2.66, 2.66, 2.66, 2.66, 2.85, 2.86, 2.87, 2.88, 2.88, 2.89, 2.92, 2.93]}, "next_atom_beyond_those_A": 3.58, "Voronoi_volume_A3": 14.7, "from_the_nearest_Cu_site_A": 0.03, "Bader_charge_e": -0.02, "moment_muB": 1.37}, "over_the_lowest_form_eV": {"r²SCAN": 0.0}}], "lowest_form_over_the_lowest_state_of_Ru_here_eV": {"r²SCAN": 0.0, "PBEsol": 0.0, "RPBE": 0.0}}, {"defect": "Ru in place of Cu, with one Cu vacancy", "searched": {"PET-MAD": {"starts": 256, "forms": 237, "paths": 339}, "r²SCAN": {"forms": 22, "paths": 11, "further_tops_looked_at": 7}}, "forms": [{"form": "A", "Ru": {"height_A": 0.01, "neighbours_A": {"Cu": [2.63, 2.64, 2.66, 2.67, 2.67, 2.67, 2.78, 2.8, 2.84, 2.85, 2.86, 2.86, 2.9, 2.91]}, "next_atom_beyond_those_A": 3.6, "Voronoi_volume_A3": 14.5, "from_the_nearest_Cu_site_A": 0.05, "Bader_charge_e": -0.04, "moment_muB": 1.26}, "emptiest_Cu_site_before_it_was_emptied": {"height_A": 0.0, "neighbours_A": {"Cu": [2.37, 2.37, 2.38, 2.38, 2.38, 2.38, 2.43, 2.43, 2.54, 2.54]}, "next_atom_beyond_those_A": 3.29, "Voronoi_volume_A3": 10.8}, "nearest_atom_to_that_site_now_A": 2.18, "Ru_to_that_A": 3.7, "over_the_lowest_form_eV": {"r²SCAN": 0.0}}, {"form": "B", "Ru": {"height_A": 0.01, "neighbours_A": {"Cu": [2.63, 2.64, 2.64, 2.64, 2.64, 2.65, 2.85, 2.86, 2.86, 2.87, 2.88, 2.89, 2.89, 2.9]}, "next_atom_beyond_those_A": 3.55, "Voronoi_volume_A3": 14.5, "from_the_nearest_Cu_site_A": 0.06, "Bader_charge_e": -0.02, "moment_muB": 1.34}, "emptiest_Cu_site_before_it_was_emptied": {"height_A": 0.0, "neighbours_A": {"Cu": [2.37, 2.37, 2.38, 2.38, 2.38, 2.38, 2.43, 2.43, 2.54, 2.54]}, "next_atom_beyond_those_A": 3.29, "Voronoi_volume_A3": 10.8}, "nearest_atom_to_that_site_now_A": 2.19, "Ru_to_that_A": 4.07, "over_the_lowest_form_eV": {"r²SCAN": 0.04}}, {"form": "C", "Ru": {"height_A": 2.13, "neighbours_A": {"Cu": [2.42, 2.49, 2.51, 2.54, 2.57, 2.58, 2.58, 2.59, 2.62, 2.64, 2.75, 2.77]}, "next_atom_beyond_those_A": 3.5, "Voronoi_volume_A3": 12.2, "from_the_nearest_Cu_site_A": 0.07, "Bader_charge_e": -0.25, "moment_muB": 0.0}, "emptiest_Cu_site_before_it_was_emptied": {"height_A": 0.0, "neighbours_A": {"Cu": [2.37, 2.37, 2.38, 2.38, 2.38, 2.38, 2.43, 2.43, 2.54, 2.54]}, "next_atom_beyond_those_A": 3.29, "Voronoi_volume_A3": 10.8}, "nearest_atom_to_that_site_now_A": 2.18, "Ru_to_that_A": 4.17, "over_the_lowest_form_eV": {"r²SCAN": 0.3}}, {"form": "D", "Ru": {"height_A": 1.79, "neighbours_A": {"Cu": [2.45, 2.48, 2.51, 2.52, 2.58, 2.58, 2.61, 2.62, 2.64, 2.65, 2.68, 2.69]}, "next_atom_beyond_those_A": 3.3, "Voronoi_volume_A3": 12.2, "from_the_nearest_Cu_site_A": 0.16, "Bader_charge_e": -0.23, "moment_muB": 0.0}, "emptiest_Cu_site_before_it_was_emptied": {"height_A": 1.15, "neighbours_A": {"Cu": [2.31, 2.37, 2.43, 2.43, 2.43, 2.48, 2.55, 2.55, 2.65, 2.65]}, "next_atom_beyond_those_A": 3.39, "Voronoi_volume_A3": 11.9}, "nearest_atom_to_that_site_now_A": 1.96, "Ru_to_that_A": 4.06, "over_the_lowest_form_eV": {"r²SCAN": 0.52}}, {"form": "E", "Ru": {"height_A": 1.1, "neighbours_A": {"Cu": [2.35, 2.43, 2.46, 2.47, 2.48, 2.54, 2.6, 2.62, 2.69, 2.69]}, "next_atom_beyond_those_A": 3.41, "Voronoi_volume_A3": 12.6, "from_the_nearest_Cu_site_A": 0.06, "Bader_charge_e": -0.25, "moment_muB": 0.0}, "emptiest_Cu_site_before_it_was_emptied": {"height_A": 0.0, "neighbours_A": {"Cu": [2.37, 2.37, 2.38, 2.38, 2.38, 2.38, 2.43, 2.43, 2.54, 2.54]}, "next_atom_beyond_those_A": 3.29, "Voronoi_volume_A3": 10.8}, "nearest_atom_to_that_site_now_A": 2.16, "Ru_to_that_A": 4.3, "over_the_lowest_form_eV": {"r²SCAN": 0.71}}, {"form": "F", "Ru": {"height_A": 1.43, "neighbours_A": {"Cu": [2.4, 2.44, 2.48, 2.52, 2.55, 2.55, 2.56, 2.61, 2.63, 2.66, 2.85]}, "next_atom_beyond_those_A": 3.39, "Voronoi_volume_A3": 12.9, "from_the_nearest_Cu_site_A": 0.11, "Bader_charge_e": -0.19, "moment_muB": 0.0}, "emptiest_Cu_site_before_it_was_emptied": {"height_A": 1.15, "neighbours_A": {"Cu": [2.31, 2.37, 2.43, 2.43, 2.43, 2.48, 2.55, 2.55, 2.65, 2.65]}, "next_atom_beyond_those_A": 3.39, "Voronoi_volume_A3": 11.9}, "nearest_atom_to_that_site_now_A": 1.92, "Ru_to_that_A": 2.52, "over_the_lowest_form_eV": {"r²SCAN": 0.71}}, {"form": "G", "Ru": {"height_A": 0.01, "neighbours_A": {"Cu": [2.43, 2.43, 2.43, 2.44, 2.45, 2.45, 2.46, 2.47, 2.57, 2.57]}, "next_atom_beyond_those_A": 3.24, "Voronoi_volume_A3": 11.5, "from_the_nearest_Cu_site_A": 0.05, "Bader_charge_e": -0.29, "moment_muB": 0.13}, "emptiest_Cu_site_before_it_was_emptied": {"height_A": 1.15, "neighbours_A": {"Cu": [2.31, 2.37, 2.43, 2.43, 2.43, 2.48, 2.55, 2.55, 2.65, 2.65]}, "next_atom_beyond_those_A": 3.39, "Voronoi_volume_A3": 11.9}, "nearest_atom_to_that_site_now_A": 1.96, "Ru_to_that_A": 4.36, "over_the_lowest_form_eV": {"r²SCAN": 1.06}}, {"form": "H", "Ru": {"height_A": 0.02, "neighbours_A": {"Cu": [2.43, 2.45, 2.45, 2.45, 2.45, 2.45, 2.46, 2.49, 2.56, 2.57]}, "next_atom_beyond_those_A": 3.24, "Voronoi_volume_A3": 11.5, "from_the_nearest_Cu_site_A": 0.04, "Bader_charge_e": -0.28, "moment_muB": 0.35}, "emptiest_Cu_site_before_it_was_emptied": {"height_A": 1.85, "neighbours_A": {"Cu": [2.37, 2.43, 2.43, 2.49, 2.56, 2.56, 2.59, 2.59, 2.59, 2.59, 2.62, 2.85]}, "next_atom_beyond_those_A": 3.44, "Voronoi_volume_A3": 11.7}, "nearest_atom_to_that_site_now_A": 2.08, "Ru_to_that_A": 4.29, "over_the_lowest_form_eV": {"r²SCAN": 1.36}}], "lowest_form_over_the_lowest_state_of_Ru_here_eV": {"r²SCAN": 0.4, "PBEsol": 0.39, "RPBE": 0.3}, "main_hops": [{"hop": 1, "between_forms": ["D", "C"], "atoms_that_move_A": [["Ru", 2.3], ["Cu", 2.23], ["Cu", 2.14]], "Ru_at_the_top": {"height_A": 1.88, "neighbours_A": {"Cu": [2.43, 2.47, 2.52, 2.6, 2.64, 2.64, 2.66, 2.68, 2.77, 3.0]}, "next_atom_beyond_those_A": 3.2, "Voronoi_volume_A3": 14.3, "Bader_charge_e": -0.09, "moment_muB": 1.24}, "top_over_its_two_ends_eV": {"r²SCAN": [0.58, 0.8]}, "top_over_the_lowest_form_eV": {"r²SCAN": 1.1}}, {"hop": 2, "between_forms": ["E", "F"], "atoms_that_move_A": [["Ru", 2.52], ["Cu", 2.35]], "Ru_at_the_top": {"height_A": 0.98, "neighbours_A": {"Cu": [2.38, 2.4, 2.41, 2.52, 2.56, 2.59, 2.64, 2.73]}, "next_atom_beyond_those_A": 3.03, "Voronoi_volume_A3": 13.6, "Bader_charge_e": -0.13, "moment_muB": 1.12}, "top_over_its_two_ends_eV": {"r²SCAN": [0.58, 0.57]}, "top_over_the_lowest_form_eV": {"r²SCAN": 1.29}}, {"hop": 3, "between_forms": ["H", "one that isn't listed"], "atoms_that_move_A": [["Cu", 1.95]], "Cu_at_the_top": {"height_A": 0.53, "neighbours_A": {"Cu": [2.34, 2.34, 2.41, 2.42, 2.45, 2.64, 2.66, 2.7]}, "next_atom_beyond_those_A": 2.97, "Voronoi_volume_A3": 13.4, "Bader_charge_e": 0.03, "moment_muB": -0.0}, "top_over_the_lowest_form_eV": {"r²SCAN": 1.43}}, {"hop": 4, "between_forms": ["G", "H"], "atoms_that_move_A": [["Cu", 2.17], ["Cu", 2.04]], "Cu_at_the_top": {"height_A": 1.92, "neighbours_A": {"Cu": [2.38, 2.42, 2.51, 2.52, 2.52, 2.58, 2.6, 2.64]}, "next_atom_beyond_those_A": 3.09, "Voronoi_volume_A3": 14.0, "Bader_charge_e": 0.05, "moment_muB": -0.0}, "top_over_its_two_ends_eV": {"r²SCAN": [0.38, 0.08]}, "top_over_the_lowest_form_eV": {"r²SCAN": 1.44}}], "lowest_route_along_[001]": {"hops_in_a_repeat": 8, "repeat_A": {"[001]": 3.58, "[1-40]": 0.0}, "highest_hop": 1, "migration_barrier_eV": {"r²SCAN": 1.1, "PBEsol": 1.15, "RPBE": 0.92}}, "lowest_route_along_[1-40]": {"hops_in_a_repeat": 18, "repeat_A": {"[001]": 1.79, "[1-40]": 7.37}, "highest_hop": 4, "migration_barrier_eV": {"r²SCAN": 1.44, "PBEsol": 1.47, "RPBE": 1.07}}}, {"defect": "Ru as an interstitial, or on a site beside an interstitial Cu atom", "searched": {"PET-MAD": {"starts": 163, "forms": 110, "paths": 1098}, "r²SCAN": {"forms": 13, "paths": 8, "further_tops_looked_at": 25}}, "forms": [{"form": "A", "Ru": {"height_A": 0.01, "neighbours_A": {"Cu": [2.58, 2.61, 2.61, 2.63, 2.65, 2.66, 2.83, 2.84, 2.84, 2.87, 2.91, 2.94, 3.0, 3.0]}, "next_atom_beyond_those_A": 3.39, "Voronoi_volume_A3": 14.5, "from_the_nearest_Cu_site_A": 0.1, "Bader_charge_e": -0.02, "moment_muB": 1.4}, "Cu_atom_farthest_off_a_site": {"height_A": 0.05, "neighbours_A": {"Cu": [2.3, 2.33, 2.34, 2.34, 2.35, 2.35, 2.35, 2.49, 2.55, 2.68, 2.78]}, "next_atom_beyond_those_A": 3.6, "Voronoi_volume_A3": 10.3, "from_the_nearest_Cu_site_A": 1.83}, "Ru_to_that_A": 4.14, "host_atoms_well_off_their_sites": 1, "over_the_lowest_form_eV": {"r²SCAN": 0.0}}, {"form": "B", "Ru": {"height_A": 0.01, "neighbours_A": {"Cu": [2.49, 2.56, 2.58, 2.58, 2.59, 2.59, 2.61, 2.62, 2.63, 2.65, 2.65, 2.73]}, "next_atom_beyond_those_A": 3.51, "Voronoi_volume_A3": 12.7, "from_the_nearest_Cu_site_A": 0.07, "Bader_charge_e": -0.24, "moment_muB": 0.0}, "Cu_atom_farthest_off_a_site": {"height_A": 0.11, "neighbours_A": {"Cu": [2.29, 2.31, 2.35, 2.36, 2.36, 2.36, 2.38, 2.49, 2.53, 2.61, 2.88]}, "next_atom_beyond_those_A": 3.61, "Voronoi_volume_A3": 10.4, "from_the_nearest_Cu_site_A": 1.84}, "Ru_to_that_A": 4.13, "host_atoms_well_off_their_sites": 1, "over_the_lowest_form_eV": {"r²SCAN": 0.22}}, {"form": "C", "Ru": {"height_A": 1.49, "neighbours_A": {"Cu": [2.44, 2.47, 2.52, 2.55, 2.56, 2.56, 2.58, 2.58, 2.59, 2.61, 2.62, 3.0]}, "next_atom_beyond_those_A": 3.51, "Voronoi_volume_A3": 12.4, "from_the_nearest_Cu_site_A": 0.08, "Bader_charge_e": -0.19, "moment_muB": 0.0}, "Cu_atom_farthest_off_a_site": {"height_A": 0.14, "neighbours_A": {"Cu": [2.3, 2.33, 2.33, 2.35, 2.36, 2.37, 2.38, 2.5, 2.54, 2.58, 2.91]}, "next_atom_beyond_those_A": 3.62, "Voronoi_volume_A3": 10.5, "from_the_nearest_Cu_site_A": 1.81}, "Ru_to_that_A": 4.22, "host_atoms_well_off_their_sites": 1, "over_the_lowest_form_eV": {"r²SCAN": 0.34}}, {"form": "D", "Ru": {"height_A": 1.08, "neighbours_A": {"Cu": [2.43, 2.44, 2.45, 2.48, 2.54, 2.55, 2.58, 2.6, 2.64, 2.78, 2.84]}, "next_atom_beyond_those_A": 3.21, "Voronoi_volume_A3": 12.6, "from_the_nearest_Cu_site_A": 0.31, "Bader_charge_e": -0.22, "moment_muB": 0.0}, "Cu_atom_farthest_off_a_site": {"height_A": 0.2, "neighbours_A": {"Cu": [2.31, 2.32, 2.35, 2.35, 2.37, 2.4, 2.5, 2.54, 2.61, 2.97], "Ru": [2.48]}, "next_atom_beyond_those_A": 3.54, "Voronoi_volume_A3": 10.8, "from_the_nearest_Cu_site_A": 1.8}, "Ru_to_that_A": 2.48, "host_atoms_well_off_their_sites": 1, "over_the_lowest_form_eV": {"r²SCAN": 0.52}}, {"form": "E", "Ru": {"height_A": 1.1, "neighbours_A": {"Cu": [2.41, 2.42, 2.46, 2.52, 2.53, 2.55, 2.6, 2.6, 2.61, 2.63, 2.63, 2.73]}, "next_atom_beyond_those_A": 3.45, "Voronoi_volume_A3": 11.7, "from_the_nearest_Cu_site_A": 0.24, "Bader_charge_e": -0.25, "moment_muB": 0.0}, "Cu_atom_farthest_off_a_site": {"height_A": 0.46, "neighbours_A": {"Cu": [2.33, 2.36, 2.37, 2.39, 2.45, 2.5, 2.52, 2.59, 2.6], "Ru": [2.41]}, "next_atom_beyond_those_A": 3.37, "Voronoi_volume_A3": 11.3, "from_the_nearest_Cu_site_A": 1.84}, "Ru_to_that_A": 2.41, "host_atoms_well_off_their_sites": 3, "over_the_lowest_form_eV": {"r²SCAN": 0.53}}, {"form": "F", "Ru": {"height_A": 0.52, "neighbours_A": {"Cu": [2.39, 2.41, 2.43, 2.45, 2.54, 2.55, 2.55, 2.62, 2.62, 2.69]}, "next_atom_beyond_those_A": 3.25, "Voronoi_volume_A3": 12.4, "from_the_nearest_Cu_site_A": 1.77, "Bader_charge_e": -0.23, "moment_muB": -0.0}, "host_atoms_well_off_their_sites": 2, "over_the_lowest_form_eV": {"r²SCAN": 0.75}}], "lowest_form_over_the_lowest_state_of_Ru_here_eV": {"r²SCAN": 0.32, "PBEsol": 0.34, "RPBE": 0.29}, "main_hops": [{"hop": 1, "between_forms": ["D", "F"], "atoms_that_move_A": [["Ru", 1.59], ["Cu", 1.0], ["Cu", 0.94]], "Ru_at_the_top": {"height_A": 0.77, "neighbours_A": {"Cu": [2.38, 2.39, 2.4, 2.47, 2.48, 2.52, 2.6, 2.62]}, "next_atom_beyond_those_A": 3.02, "Voronoi_volume_A3": 13.1, "Bader_charge_e": -0.15, "moment_muB": 0.82}, "top_over_its_two_ends_eV": {"r²SCAN": [0.27, 0.04]}, "top_over_the_lowest_form_eV": {"r²SCAN": 0.79}}, {"hop": 2, "between_forms": ["D", "E"], "atoms_that_move_A": [["Cu", 1.84], ["Cu", 1.11], ["Cu", 0.92]], "Cu_at_the_top": {"height_A": 0.73, "neighbours_A": {"Cu": [2.3, 2.35, 2.37, 2.44, 2.46, 2.5, 2.74, 2.89], "Ru": [2.37]}, "next_atom_beyond_those_A": 2.94, "Voronoi_volume_A3": 12.1, "Bader_charge_e": -0.01, "moment_muB": 0.0}, "top_over_its_two_ends_eV": {"r²SCAN": [0.31, 0.3]}, "top_over_the_lowest_form_eV": {"r²SCAN": 0.83}}, {"hop": 3, "between_forms": ["D", "F"], "atoms_that_move_A": [["Cu", 1.84], ["Cu", 1.79], ["Ru", 1.77], ["Cu", 0.87], ["Cu", 0.85], ["Cu", 0.81]], "Ru_at_the_top": {"height_A": 0.55, "neighbours_A": {"Cu": [2.38, 2.39, 2.44, 2.52, 2.53, 2.65, 2.66, 2.68, 2.68, 2.69, 2.98, 3.01]}, "next_atom_beyond_those_A": 3.47, "Voronoi_volume_A3": 12.7, "Bader_charge_e": -0.2, "moment_muB": 0.45}, "top_over_its_two_ends_eV": {"r²SCAN": [0.32, 0.08]}, "top_over_the_lowest_form_eV": {"r²SCAN": 0.84}}, {"hop": 4, "between_forms": ["D", "C"], "atoms_that_move_A": [["Cu", 2.58], ["Ru", 2.5], ["Cu", 2.36], ["Cu", 2.24]], "Ru_at_the_top": {"height_A": 1.17, "neighbours_A": {"Cu": [2.39, 2.43, 2.43, 2.46, 2.49, 2.5, 2.56, 2.59, 2.64]}, "next_atom_beyond_those_A": 3.03, "Voronoi_volume_A3": 12.7, "Bader_charge_e": -0.19, "moment_muB": 0.86}, "top_over_its_two_ends_eV": {"r²SCAN": [1.33, 1.51]}, "top_over_the_lowest_form_eV": {"r²SCAN": 1.85}}, {"hop": 5, "between_forms": ["B", "C"], "atoms_that_move_A": [["Cu", 3.59], ["Ru", 2.67], ["Cu", 2.39], ["Cu", 2.08], ["Cu", 1.92]], "Ru_at_the_top": {"height_A": 0.86, "neighbours_A": {"Cu": [2.37, 2.42, 2.42, 2.43, 2.53, 2.58, 2.61, 2.62, 2.65, 2.67]}, "next_atom_beyond_those_A": 3.22, "Voronoi_volume_A3": 12.6, "Bader_charge_e": -0.21, "moment_muB": 0.0}, "top_over_its_two_ends_eV": {"r²SCAN": [1.65, 1.52]}, "top_over_the_lowest_form_eV": {"r²SCAN": 1.87}}], "lowest_route_along_[001]": {"hops_in_a_repeat": 4, "repeat_A": {"[001]": 3.58, "[1-40]": 0.0}, "highest_hop": 3, "migration_barrier_eV": {"r²SCAN": 0.84, "PBEsol": 0.77, "RPBE": 0.55}}, "lowest_route_along_[1-40]": {"hops_in_a_repeat": 7, "repeat_A": {"[001]": 1.79, "[1-40]": 7.37}, "highest_hop": 5, "migration_barrier_eV": {"r²SCAN": 1.87, "PBEsol": 1.89, "RPBE": 1.45}}}], "result": {"in the perfect crystal": {"carried_in_r²SCAN_by": "Ru in place of Cu, with one Cu vacancy", "activation_energy_eV": {"r²SCAN": 2.39, "PBEsol": 2.56, "RPBE": 2.2}}, "along [001]": {"carried_in_r²SCAN_by": "Ru as an interstitial, or on a site beside an interstitial Cu atom", "activation_energy_eV": {"r²SCAN": 1.16, "PBEsol": 1.11, "RPBE": 0.84}}, "along [1-40]": {"carried_in_r²SCAN_by": "Ru in place of Cu, with one Cu vacancy", "activation_energy_eV": {"r²SCAN": 1.84, "PBEsol": 1.86, "RPBE": 1.37}}, "segregation_energy_eV_negative_if_bound": {"r²SCAN": -0.29, "PBEsol": -0.21, "RPBE": -0.03}, "easiest_top_over_the_lowest_state_in_the_perfect_crystal_eV": {"r²SCAN": 0.87, "PBEsol": 0.9, "RPBE": 0.81}, "easiest_direction_less_the_perfect_crystal_eV": {"r²SCAN": -1.24, "PBEsol": -1.46, "RPBE": -1.36}, "agreement": "The methods agree on the sign. In r²SCAN, PBEsol and RPBE the activation energy is lower along the boundary. They span 0.22 eV, or 15% of the largest.", "with_the_segregation_energy_counted": {"about": "That difference plus the segregation energy is the change in the activation energy of the flux of Ru, while it's dilute and in equilibrium with the perfect crystal. A strongly bound one soon fills its sites, and then gains less.", "easiest_direction_less_the_perfect_crystal_eV": {"r²SCAN": -1.53, "PBEsol": -1.67, "RPBE": -1.39}, "agreement": "The methods agree on the sign. In r²SCAN, PBEsol and RPBE that flux has a lower activation energy along the boundary. They span 0.28 eV, or 17% of the largest."}, "log10_rates": {"about": "The common logarithm of (kT/h) exp(−E/kT), per second, with that activation energy as E. The prefactor is assumed, and entropies and correlation are left out, so it may be off by a few powers of ten.", "at_100_C": {"easiest direction": {"r²SCAN": -2.8, "PBEsol": -2.1, "RPBE": 1.5, "spread": 4.3}, "perfect crystal": {"r²SCAN": -19.4, "PBEsol": -21.7, "RPBE": -16.8, "spread": 4.9}}, "at_400_C": {"easiest direction": {"r²SCAN": 4.5, "PBEsol": 4.8, "RPBE": 6.9, "spread": 2.4}, "perfect crystal": {"r²SCAN": -4.7, "PBEsol": -6.0, "RPBE": -3.3, "spread": 2.7}}}}, "structures": {"of": "Ru as an interstitial, or on a site beside an interstitial Cu atom, at the boundary, relaxed in r²SCAN", "cell_A": [[5.3635, -7.3714, 0.0], [5.3635, 7.3714, 0.0], [0.0, 0.0, 23.923]], "boundary_at_z_A": 11.96, "symbols": "Cu Cu Cu Cu Cu Cu Cu Cu Cu Cu Cu Cu Cu Cu Cu Cu Cu Cu Cu Cu Cu Cu Cu Cu Cu Cu Cu Cu Cu Cu Cu Cu Cu Cu Cu Cu Cu Cu Cu Cu Cu Cu Cu Cu Cu Cu Cu Cu Cu Cu Cu Cu Cu Cu Cu Cu Cu Cu Cu Cu Cu Cu Cu Cu Cu Cu Cu Cu Cu Cu Cu Cu Cu Cu Cu Cu Cu Cu Cu Cu Cu Cu Cu Cu Cu Cu Cu Cu Cu Cu Cu Cu Cu Cu Cu Cu Cu Cu Cu Cu Cu Cu Cu Cu Cu Cu Cu Cu Cu Cu Cu Cu Cu Cu Cu Cu Cu Cu Cu Cu Cu Cu Cu Cu Cu Cu Cu Cu Cu Cu Cu Cu Cu Cu Cu Cu Cu Cu Cu Cu Cu Cu Cu Cu Cu Cu Cu Cu Cu Cu Cu Cu Cu Cu Cu Cu Cu Cu Cu Cu Cu Cu Ru", "lowest_form_A": [[1.79, 3.15, 0.0], [0.0, 5.0, 0.0], [1.79, 6.81, 0.0], [0.0, 1.58, 1.15], [0.0, 7.17, 1.53], [1.79, 5.32, 1.85], [1.79, 5.32, 22.07], [0.0, 7.17, 22.39], [0.0, 1.58, 22.77], [5.36, 3.15, 0.0], [3.58, 5.0, 0.0], [5.36, 6.81, 0.0], [3.58, 1.58, 1.15], [3.58, 7.17, 1.53], [5.36, 5.32, 1.85], [5.36, 5.32, 22.07], [3.58, 7.17, 22.39], [3.58, 1.58, 22.77], [8.94, 3.15, 0.0], [7.15, 5.0, 0.0], [8.94, 6.81, 0.0], [7.15, 1.58, 1.15], [7.15, 7.17, 1.53], [8.94, 5.32, 1.85], [8.94, 5.32, 22.07], [7.15, 7.17, 22.39], [7.15, 1.58, 22.77], [0.0, 3.71, 2.19], [1.79, 2.01, 2.73], [0.0, 0.19, 3.2], [-0.0, 5.82, 3.61], [1.79, 4.13, 4.01], [-0.0, 2.41, 4.42], [1.79, 0.65, 4.89], [1.79, 6.28, 5.32], [-0.02, 4.55, 5.76], [1.79, 2.83, 6.14], [-0.0, 1.1, 6.58], [0.01, 6.72, 7.04], [1.78, 4.95, 7.45], [0.0, 3.25, 7.92], [1.79, 1.59, 8.26], [1.8, 7.19, 8.71], [0.09, 5.35, 9.18], [1.82, 3.64, 9.78], [0.02, 2.05, 10.1], [1.8, 0.32, 10.26], [1.85, 5.83, 10.8], [-1.59, 5.79, 10.76], [1.81, 2.28, 11.96], [0.05, 0.49, 11.95], [1.84, 5.81, 13.12], [1.79, 0.28, 13.64], [0.02, 2.02, 13.82], [1.81, 3.63, 14.15], [0.07, 5.33, 14.73], [1.8, 7.16, 15.21], [1.79, 1.56, 15.65], [0.0, 3.23, 16.01], [1.78, 4.93, 16.46], [0.01, 6.7, 16.88], [0.0, 1.08, 17.34], [1.79, 2.82, 17.78], [-0.01, 4.53, 18.16], [1.79, 6.26, 18.59], [1.79, 0.63, 19.04], [-0.0, 2.4, 19.5], [1.79, 4.12, 19.91], [-0.0, 5.81, 20.32], [0.0, 0.19, 20.72], [1.79, 2.0, 21.19], [0.0, 3.71, 21.74], [3.58, 3.71, 2.19], [5.36, 2.01, 2.73], [3.57, 0.19, 3.2], [3.58, 5.82, 3.6], [5.37, 4.12, 4.01], [3.58, 2.41, 4.42], [5.37, 0.65, 4.87], [5.38, 6.28, 5.35], [3.6, 4.55, 5.76], [5.38, 2.83, 6.17], [3.59, 1.1, 6.58], [3.57, 6.73, 7.02], [5.38, 4.97, 7.53], [3.59, 3.24, 7.9], [5.38, 1.55, 8.32], [5.34, 7.18, 8.73], [3.51, 5.37, 9.1], [5.34, 3.64, 9.74], [3.6, 2.02, 10.08], [5.4, 0.22, 10.41], [5.1, 5.75, 10.77], [3.48, 4.13, 11.98], [5.27, 2.29, 11.96], [3.54, 0.5, 11.96], [5.15, 5.73, 13.15], [5.39, 0.19, 13.5], [3.58, 2.0, 13.84], [5.35, 3.61, 14.18], [3.53, 5.35, 14.8], [5.35, 7.16, 15.2], [5.37, 1.52, 15.61], [3.58, 3.22, 16.02], [5.38, 4.95, 16.4], [3.58, 6.71, 16.9], [3.58, 1.08, 17.34], [5.37, 2.81, 17.76], [3.59, 4.54, 18.16], [5.38, 6.26, 18.58], [5.37, 0.64, 19.05], [3.58, 2.4, 19.5], [5.37, 4.11, 19.91], [3.58, 5.82, 20.32], [3.58, 0.19, 20.72], [5.36, 2.0, 21.2], [3.58, 3.71, 21.73], [7.15, 3.71, 2.18], [8.94, 2.01, 2.72], [7.15, 0.19, 3.19], [7.15, 5.82, 3.61], [8.93, 4.12, 4.01], [7.15, 2.41, 4.42], [8.94, 0.66, 4.87], [8.94, 6.27, 5.35], [7.16, 4.55, 5.77], [8.94, 2.84, 6.17], [7.16, 1.11, 6.58], [7.16, 6.71, 7.08], [8.94, 4.97, 7.55], [7.16, 3.28, 7.95], [8.94, 1.57, 8.32], [8.98, 7.18, 8.72], [7.14, 5.38, 9.32], [8.97, 3.64, 9.78], [7.15, 2.05, 10.1], [8.93, 0.25, 10.39], [7.12, 6.05, 11.92], [7.17, 3.76, 12.11], [9.04, 2.26, 11.96], [7.17, 0.59, 11.97], [9.1, 5.76, 13.15], [8.94, 0.22, 13.53], [7.15, 1.98, 13.88], [8.96, 3.61, 14.16], [7.14, 5.34, 14.6], [8.97, 7.15, 15.2], [8.95, 1.54, 15.62], [7.16, 3.25, 15.99], [8.94, 4.95, 16.38], [7.16, 6.69, 16.84], [7.16, 1.09, 17.34], [8.94, 2.82, 17.76], [7.16, 4.54, 18.15], [8.94, 6.26, 18.58], [8.94, 0.64, 19.05], [7.15, 2.4, 19.5], [8.94, 4.11, 19.91], [7.15, 5.81, 20.32], [7.15, 0.19, 20.73], [8.94, 2.0, 21.2], [7.15, 3.71, 21.74], [5.46, -3.18, 11.96]], "top_of_the_easiest_route_A": [[1.79, 3.15, 0.0], [0.0, 5.0, 0.0], [1.79, 6.81, 0.0], [0.0, 1.58, 1.15], [0.0, 7.17, 1.53], [1.79, 5.32, 1.85], [1.79, 5.32, 22.07], [0.0, 7.17, 22.39], [0.0, 1.58, 22.77], [5.36, 3.15, 0.0], [3.58, 5.0, 0.0], [5.36, 6.81, 0.0], [3.58, 1.58, 1.15], [3.58, 7.17, 1.53], [5.36, 5.32, 1.85], [5.36, 5.32, 22.07], [3.58, 7.17, 22.39], [3.58, 1.58, 22.77], [8.94, 3.15, 0.0], [7.15, 5.0, 0.0], [8.94, 6.81, 0.0], [7.15, 1.58, 1.15], [7.15, 7.17, 1.53], [8.94, 5.32, 1.85], [8.94, 5.32, 22.07], [7.15, 7.17, 22.39], [7.15, 1.58, 22.77], [0.0, 3.72, 2.18], [1.79, 2.04, 2.7], [0.0, 0.22, 3.18], [0.0, 5.85, 3.6], [1.78, 4.16, 4.01], [0.0, 2.46, 4.41], [1.79, 0.72, 4.85], [1.8, 6.34, 5.32], [0.01, 4.62, 5.77], [1.78, 2.9, 6.17], [0.01, 1.2, 6.58], [0.01, 6.85, 7.0], [1.8, 5.07, 7.47], [0.02, 3.37, 7.96], [1.77, 1.69, 8.35], [1.85, 7.27, 8.79], [0.01, 5.6, 9.04], [1.7, 3.93, 9.85], [0.02, 2.2, 10.22], [1.72, 0.37, 10.38], [2.7, 5.72, 11.12], [0.01, 3.73, 12.55], [1.86, 2.22, 12.07], [0.0, 0.52, 12.01], [1.75, 5.61, 13.22], [1.85, 0.03, 13.48], [0.01, 1.78, 13.99], [1.82, 3.48, 14.31], [0.01, 5.22, 14.82], [1.79, 7.04, 15.24], [1.82, 1.38, 15.64], [0.01, 3.11, 16.07], [1.81, 4.85, 16.47], [0.0, 6.61, 16.93], [0.0, 0.98, 17.35], [1.8, 2.72, 17.78], [0.0, 4.46, 18.19], [1.8, 6.2, 18.62], [1.79, 0.58, 19.06], [0.0, 2.34, 19.51], [1.79, 4.07, 19.92], [0.0, 5.78, 20.33], [0.0, 0.16, 20.74], [1.79, 1.98, 21.2], [0.0, 3.7, 21.75], [3.58, 3.72, 2.18], [5.36, 2.04, 2.71], [3.58, 0.22, 3.19], [3.58, 5.85, 3.6], [5.36, 4.16, 4.01], [3.57, 2.45, 4.41], [5.37, 0.72, 4.86], [5.37, 6.34, 5.32], [3.57, 4.6, 5.75], [5.37, 2.89, 6.12], [3.55, 1.18, 6.58], [3.59, 6.83, 7.01], [5.37, 5.01, 7.42], [3.55, 3.32, 7.93], [5.37, 1.69, 8.21], [5.38, 7.28, 8.69], [3.66, 5.47, 9.04], [5.37, 3.68, 9.74], [3.48, 2.21, 10.17], [5.37, 0.59, 10.22], [5.38, 5.82, 10.77], [3.65, 3.95, 12.42], [5.38, 2.27, 12.01], [3.66, 0.42, 11.88], [5.36, 5.68, 13.12], [5.38, 0.06, 13.56], [3.61, 1.84, 13.88], [5.37, 3.52, 14.26], [3.6, 5.24, 14.77], [5.37, 7.01, 15.21], [5.37, 1.41, 15.65], [3.59, 3.12, 16.05], [5.37, 4.84, 16.48], [3.59, 6.61, 16.92], [3.58, 0.99, 17.37], [5.37, 2.73, 17.8], [3.58, 4.46, 18.2], [5.37, 6.19, 18.62], [5.37, 0.58, 19.07], [3.58, 2.34, 19.52], [5.36, 4.07, 19.93], [3.58, 5.78, 20.33], [3.58, 0.16, 20.74], [5.36, 1.98, 21.2], [3.58, 3.7, 21.74], [7.15, 3.72, 2.18], [8.94, 2.04, 2.71], [7.15, 0.22, 3.19], [7.16, 5.85, 3.6], [8.95, 4.16, 4.01], [7.16, 2.45, 4.41], [8.95, 0.72, 4.85], [8.94, 6.34, 5.32], [7.17, 4.6, 5.75], [8.96, 2.9, 6.16], [7.19, 1.18, 6.59], [7.16, 6.83, 7.0], [8.94, 5.06, 7.47], [7.19, 3.32, 7.92], [8.98, 1.69, 8.35], [8.89, 7.26, 8.79], [7.09, 5.47, 9.04], [9.05, 3.9, 9.84], [7.26, 2.2, 10.16], [9.03, 0.38, 10.37], [8.09, 5.71, 11.09], [7.1, 3.97, 12.42], [8.88, 2.23, 12.06], [7.09, 0.42, 11.87], [9.0, 5.62, 13.22], [8.89, 0.03, 13.48], [7.14, 1.84, 13.88], [8.92, 3.48, 14.3], [7.15, 5.24, 14.76], [8.95, 7.04, 15.24], [8.93, 1.38, 15.64], [7.15, 3.12, 16.05], [8.93, 4.85, 16.47], [7.15, 6.6, 16.92], [7.15, 0.99, 17.37], [8.94, 2.72, 17.78], [7.16, 4.46, 18.2], [8.94, 6.2, 18.62], [8.94, 0.58, 19.06], [7.15, 2.34, 19.52], [8.94, 4.07, 19.92], [7.15, 5.78, 20.33], [7.15, 0.16, 20.74], [8.94, 1.98, 21.2], [7.15, 3.7, 21.74], [0.02, 5.83, 11.41]]}, "notes_on_the_results": {"doubts": ["For Ru as an interstitial, or on a site beside an interstitial Cu atom, at the boundary: its highest hop along [001] moves 6 atoms at once, by 7.9 Å in all, in a cell only 9.1 Å wide, so its barrier may depend on that width.", "For Ru as an interstitial, or on a site beside an interstitial Cu atom, at the boundary: its highest hop along [1-40] moves 5 atoms at once, by 12.7 Å in all, in a cell only 9.1 Å wide, so its barrier may depend on that width."]}, "run_times": ["search for forms and paths on the learned potential PET-MAD, 20 runs (107 to 163 atoms): 1 to 3,671 s each on 8 vCPUs (AMD EPYC, AMD EPYC 9755, Intel Xeon).", "search for forms and paths on the learned potential PET-MAD, 2 runs (161 to 163 atoms): 2,062 to 15,285 s each on 16 vCPUs (AMD EPYC 9755, Intel Xeon 6975P-C).", "force constants on the learned potential PET-MAD, from which DFT's optimiser starts, 27 runs (161 to 163 atoms): 76 to 274 s each on 8 vCPUs (AMD EPYC 9755).", "r²SCAN relaxations of forms, paths and saddles in the DFT code, 32 runs (161 to 163 atoms): 20 to 339 s each on one H100.", "r²SCAN single point, with a search for lower electronic states, in the DFT code, 30 runs (107 to 163 atoms): 31 to 83 s each on one H100.", "PBEsol stresses of the perfect crystal, for its lattice, in the DFT code (1 atoms): 4 s on 16 vCPUs (AMD EPYC).", "PBEsol single point, with a search for lower electronic states, in the DFT code, 15 runs (107 to 163 atoms): 20 to 40 s each on one H100.", "RPBE stresses of the perfect crystal, for its lattice, in the DFT code (1 atoms): 5 s on 16 vCPUs (AMD EPYC).", "RPBE single point, with a search for lower electronic states, in the DFT code, 15 runs (107 to 163 atoms): 22 to 65 s each on one H100.", "r²SCAN single point, with a search for lower electronic states, in the DFT code (162 atoms): 60 s on one H200.", "PBEsol single point, with a search for lower electronic states, in the DFT code (162 atoms): 26 s on one H200.", "RPBE single point, with a search for lower electronic states, in the DFT code (162 atoms): 27 s on one H200.", "r²SCAN relaxations of forms, paths and saddles in the DFT code, 7 runs (107 to 108 atoms): 572 to 1,474 s each on 8 vCPUs (AMD EPYC 9755).", "r²SCAN single point, with a search for lower electronic states, in the DFT code (108 atoms): 371 s on 16 vCPUs (AMD EPYC).", "PBEsol single point, with a search for lower electronic states, in the DFT code (108 atoms): 311 s on 8 vCPUs (AMD EPYC).", "RPBE single point, with a search for lower electronic states, in the DFT code (108 atoms): 339 s on 8 vCPUs (AMD EPYC)."]}